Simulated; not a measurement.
{"formula": "InP", "space_group": "F-43m", "property": "point defect", "of": {"defect": "Sn on In's site"}, "method": {"name": "HSE06 supercell at one k-point, with the atoms relaxed from where r²SCAN+rVV10 left them after a search in PBEsol, and corrected for its size, with r²SCAN+rVV10's changes of energy in a larger supercell of 128 atoms", "program": "VASP 6.6.1, with our DFT code for the band gap and the permittivities, and pydefect 0.10.1 for the correction", "known_error": "Twenty donors' levels were 0.13 eV from measured ones on average, but the eight deeper than 0.1 eV were 0.3 off and the worst 1.2; those tests had no larger supercell and no relaxation in the hybrid."}, "notes": ["Charges from +1 to −1 were calculated, in a supercell of 54 atoms whose images lie 12.5 Å apart. There, at one mean-value k-point, away from Γ, VASP relaxed ten defect structures with PBEsol, and then, with r²SCAN+rVV10, the best at each charge that the defect held. A relaxation stops, often at its first step in the second functional, once it is predicted to gain under 4 meV more in the first or 8 meV in the second, and that gain is counted. One that runs out of steps may have up to 50 meV left. The size correction (after Kumagai and Oba) uses a static permittivity of 12.5.", "A DX centre isn't ruled out, since the search has missed that deep state of charge −1 in other such donors. Only the nearest neighbours are listed, so longer bonds may be left out.", "A shallow level's depth isn't the hybrid's own, since the model takes its mass and permittivity from the study in r²SCAN."], "caution": "The crystal's structure or ground state is in some doubt; see the notes after the results.", "values": {"host_band_gap_eV": 1.42, "stable_charges": [1, 0], "further_charges_may_be_stable": true, "transition_levels": [{"charges": "+1/0", "above_valence_band_eV": 1.42, "below_conduction_band_eV": 0.0, "kind": "shallow donor"}]}, "structure": {"cell": {"a": 5.886}, "sites": [["In", "4a", 0, 0, 0], ["P", "4c", 0.25, 0.25, 0.25]], "relaxed_in": "r²SCAN+rVV10", "starting_structure": "a measured one from the Crystallography Open Database"}, "ground_state": {"method": "r²SCAN+rVV10", "program": "our DFT code", "energy_above_hull_meV_per_atom": 0, "magnetic_order": "none"}, "notes_on_the_results": {"notes": ["VASP then relaxed the perfect cell and three of the defect's structures in HSE06, on the same lattice but without dispersion forces. The perfect cell's atoms hardly moved. The valence-band top is the perfect cell's highest level, moved by r²SCAN's step from its k-point to the true top, and the gap of 1.4 eV is HSE06's by our DFT code.", "With r²SCAN+rVV10, VASP also relaxed the states that are stable or nearly so in a larger supercell, of 128 atoms whose images lie 16.6 Å apart, and corrected them likewise. That changed their energies by −0.01 eV at +1. HSE06 wasn't run in that cell, and its energies at those charges are given the same changes.", "As the Fermi level rises through the gap, the defect's charge goes from +1 to 0. (+1/0) is shallow: no deeper state of its electron was found, and a hydrogen-like model with a calculated band mass of 0.097 free-electron masses binds it by under 0.01 eV. No negative state was found to be stable in the gap.", "Counting from the valence-band top, the study from r²SCAN+rVV10's energies, in the same gap, has (+1/0) shallow, under 0.01 eV from the conduction-band bottom by a hydrogen-like model.", "At a charge of +1, it has 4 P at 2.53 Å, where In had 4 P at 2.55 Å.", "The defect's own relaxation in HSE06 gained 0.00 eV at +1, 0.00 eV at 0 and 0.01 eV at −1.", "The remaining notes are on the crystal's structure and ground state.", "At its size, the gap in r²SCAN+rVV10 is typically 20 to 40% too narrow, by our tests, and can be under half the real one."]}, "run_times": {"this_property": ["Our DFT code, r²SCAN single point, 2 runs (2 atoms): 2 s (6×6×6 k-mesh) and 3 s (9×9×9 k-mesh) on 4 vCPUs (Intel Xeon).", "Our DFT code, r²SCAN single point with band energies, 3 runs (2 atoms): from 4 s (7×7×7 k-mesh, bands at 4 k-points) to 7 s (6×6×6 k-mesh, bands at 45 k-points) on 4 vCPUs, summing to 17 s.", "Our DFT code, HSE06 single point with band energies (2 atoms, 7×7×7 k-mesh, bands at 2 k-points): 11 s on 16 vCPUs (AMD EPYC).", "Our DFT code, r²SCAN DFPT Γ-point phonons, permittivity and Born charges with their ground state (2 atoms, 432 k-points, 2,000-point k-mesh for the density and further k-points of its own for the field's response): 14 s on 4 vCPUs (AMD EPYC).", "pydefect, finite-size charge corrections, 16 runs: 2 to 3 s each on 4 vCPUs, summing to 34 s.", "Its runs, timed or not, include those on the perfect crystal, and the semilocal search for the defect's structures."]}}